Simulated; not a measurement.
{"formula": "Ti3Ni7", "space_group": "C2/m", "property": "Bader charges", "method": {"name": "r²SCAN, with Bader's analysis of the density", "program": "our DFT code", "known_error": "In our tests on over 100 crystals, our DFT code's and VASP's mean charges of an element differed by 0.01 e in the median, and by about 0.3 e at most, in perchlorates, where our DFT code's match a calculation with all the electrons."}, "notes": ["Sites are numbered by element in the order of the structure's list, and are given only where an element's atoms differ by 0.05 e or more.", "A Bader charge is not an oxidation state: in a salt it's usually smaller, and in an alloy it also counts how the atoms share the space.", "Our own script averages the atoms' charges, and gives any maximum of the density on a bond between two like atoms of a non-metal or metalloid to those atoms.", "Electrons between the atoms, as in an electride, count as an atom's unless the density has a maximum there."], "values": {"mean_charges_e": {"Ti": 1.41, "Ni": -0.6}, "charges_of_unlike_sites_e": {"Ti1": 1.46, "Ti2": 1.38, "Ni1": -0.52, "Ni2": -0.73, "Ni3": -0.61, "Ni4": -0.51}, "mean_basin_volumes_Å3": {"Ti": 9.1, "Ni": 12.9}}, "structure": {"cell": {"a": 13.137, "b": 3.61, "c": 5.097, "beta": 102.72}, "sites": [["Ti", "2a", 0, 0, 0], ["Ti", "4i", 0.1934, 0, 0.6282], ["Ni", "2c", 0, 0, 0.5], ["Ni", "4i", 0.1989, 0, 0.1165], ["Ni", "4i", 0.4011, 0, 0.6919], ["Ni", "4i", 0.4026, 0, 0.1968]], "relaxed_in": "r²SCAN", "starting_structure": "a calculated one from the Alexandria database"}, "ground_state": {"method": "r²SCAN", "program": "our DFT code", "energy_above_hull_meV_per_atom": 47, "magnetic_order": "none"}, "notes_on_the_results": {"notes": ["The remaining notes are on the crystal's structure and ground state.", "Another structure of this formula, one built by analogy with a form of Hf₃Ni₇, in space group P-1, lies 5 meV per atom below the crystal."]}, "run_times": {"this_property": ["Our DFT code, r²SCAN single point with Bader charges (10 atoms, 768 k-points): 23 s on 16 vCPUs (AMD EPYC)."]}}